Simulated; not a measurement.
{"material": "amorphous SiO₂/largely crystalline HfO₂ with an oxide layer of 75% Dy and 25% Sc", "family": "dipole layers between amorphous silica and largely crystalline hafnia", "design": {"dopant": "Sc", "codopant": "Dy", "share": 75}, "added_cations_1e14_per_cm2": {"Dy": 5.44, "Sc": 1.81}, "method": "Learned potentials made this structure. NEP89 quenched the two films, and PET-MAD relaxed them, and then, with every mass set to 25 u, melted the middle of the stack at 5000 K, held it at 3200 K for 4.5 ps, cooled it to 1400 K in 9 ps and then to 100 K, and relaxed it. r²SCAN in our DFT code at 500 eV (PAW, Γ point, dipole correction) then relaxed it for up to 12 steps, towards 0.12 eV/Å. Atoms tagged 0 stayed where the potentials put them, and those tagged 2 moved as one body. The undoped stacks' and crystalline oxides' values were calculated beforehand in our DFT code, with the same PAW files. A threshold shift is the vacuum step of a blank, which is the same stack with a layer of HfO₂, less this stack's. The learned potential is poor for open 4f shells, so it melted Y in place of Dy, and only the DFT relaxation tells the two apart. There Dy is trivalent, with its 4f electrons held in the core, so their levels are left out of the gap.", "check_against_measurements": "This method missed its check: for six elements, differences between mean shifts were 0.32 V off, where 0.25 was allowed and predicting no change gives 0.44. That supports a large change's direction, and not its size. The other quantities are unchecked. Measured with Dy alone, in other stacks: about −0.25 V from a 1 nm cap, of which an unknown share reached the interface (Van Elshocht et al., Journal of Vacuum Science and Technology B 27, 209, 2009). Measured with Sc alone, in other stacks: −0.05 V for a whole film of its oxide, with fixed charge taken out (Adachi et al., ECS Transactions 11(4), 157, 2007).", "limits": "There is no silicon channel, gate metal or fixed charge, and the layer was put at the interface by hand. The potentials have no explicit long-range electrostatics. PET-MAD's energies favour large dipoles more than r²SCAN's do, so it probably exaggerates differences between layers. The slab's free faces can set its gap. The melt's height is fixed by an assumed volume for each oxide, which the added thickness mostly repeats.", "note": "This is one small glass. Its step scatters from glass to glass by 0.6 to 1.2 V, depending on the layer, so only the mean of many is a prediction. A state's shares are as our DFT code divides it among the atoms, and another division would give other shares.", "caution": "Some of these results are doubtful; see the notes after them.", "zero_of_the_shifts": "The blank only adds HfO₂ to HfO₂, which should shift nothing, yet its vacuum step lies 0.26 ± 0.05 V from that of the stack with no layer, for an unknown cause. So the zero of these shifts is unsure by about that much, and those from the blank were mostly more negative than the measured ones.", "threshold_shift_of_all_cells_V": {"mean": -0.432, "standard_error": 0.078, "cells": 127, "mean_from_the_stack_with_no_layer": -0.169}, "r2SCAN": {"vacuum_step_hafnia_less_silica_eV": -1.01, "slab_gap_eV": 4.122, "highest_filled_state_shares": {"O": 0.93, "Si": 0.0, "Hf": 0.01, "Dy": 0.04, "Sc": 0.03}, "lowest_empty_state_shares": {"O": 0.4, "Si": 0.0, "Hf": 0.6, "Dy": 0.0, "Sc": 0.0}, "threshold_shift_V": -0.693, "largest_force_left_eV_per_angstrom": 0.117, "dopants": {"Dy": {"effective_coordination_number": 4.87, "oxygen_bond_angstrom": 2.246, "share_of_its_oxygens_on_Si": 0.45, "share_of_its_oxygens_on_Hf": 0.45}, "Sc": {"effective_coordination_number": 5.05, "oxygen_bond_angstrom": 2.056, "share_of_its_oxygens_on_Si": 0.0, "share_of_its_oxygens_on_Hf": 0.78}}, "Si_O_Si_bridges": 43, "oxygens_on_one_Si": 10, "O_O_bonds": 0}, "structure_from_the_learned_potentials": {"cell_angstrom": [10.5, 10.5, 29.0], "elements": "O O O O O Si Si Si Si O Si Si O O O O O O O O Si Si O O Si Si O O O O Si O O Si Si O O Si O O Si Si Si Si O Si O O O O O O Si Si O O O Si O O O O O Si O O O O O Si O O Hf O Hf Hf Hf Hf O O O O O O O O O O O Hf O O O O O O O O O O O O O O Hf Hf Hf O O O O O Hf Hf Hf O O O O O Hf Hf Hf Hf Hf Hf O Hf O Hf Hf O O O O O Hf Hf O O Hf O O O O O O Dy O Sc O Dy O O O Dy O O Dy O Dy Dy O Sc", "tags": "01101001111001001110010101100011110000111111101110000111000000000011100122111121112121122122212112121221121221212121121212212222112211112122211211111111111111111111", "positions_angstrom": [[1.5, 6.109, 8.595], [0.051, 2.102, 11.436], [1.978, 6.598, 11.345], [9.453, 1.032, 5.268], [8.691, 8.836, 12.2], [4.208, 8.184, 6.273], [9.647, 2.476, 6.063], [4.881, 2.839, 14.724], [9.823, 7.761, 11.862], [3.344, 8.947, 11.285], [7.104, 3.71, 9.386], [3.072, 6.487, 8.462], [7.533, 4.379, 7.965], [10.001, 6.648, 13.046], [8.498, 3.562, 5.65], [2.8, 2.696, 7.587], [2.124, 1.491, 9.827], [2.431, 1.588, 12.414], [5.847, 6.876, 11.778], [9.347, 2.106, 7.626], [7.524, 4.675, 6.378], [2.418, 5.127, 11.88], [7.769, 8.031, 7.707], [4.56, 6.531, 16.501], [6.704, 9.218, 7.737], [0.352, 7.242, 8.973], [4.074, 5.058, 11.906], [3.265, 4.152, 5.503], [8.193, 6.123, 5.994], [9.105, 8.671, 5.467], [1.675, 2.284, 11.168], [3.456, 10.015, 13.919], [9.061, 0.783, 9.787], [6.536, 1.37, 12.597], [9.963, 10.041, 5.78], [0.976, 9.902, 5.26], [5.645, 8.907, 6.552], [2.952, 1.328, 8.452], [5.691, 0.746, 11.272], [1.985, 3.854, 10.929], [5.06, 5.837, 10.83], [1.965, 8.232, 11.06], [9.058, 2.061, 10.816], [2.625, 0.885, 13.89], [9.841, 7.102, 10.28], [2.338, 2.895, 6.031], [8.069, 1.667, 12.065], [4.056, 6.564, 9.78], [6.072, 4.711, 10.146], [3.351, 7.867, 7.626], [0.69, 3.065, 5.899], [9.98, 10.101, 7.402], [4.397, 5.188, 6.141], [5.791, 0.707, 9.602], [6.129, 9.591, 9.29], [7.452, 6.386, 15.124], [5.934, 4.643, 5.938], [2.359, 10.478, 5.875], [3.961, 5.355, 7.71], [3.424, 9.337, 5.453], [2.252, 0.192, 7.508], [2.692, 1.472, 5.281], [4.458, 0.77, 8.716], [8.807, 7.499, 6.6], [10.143, 7.243, 7.463], [4.354, 6.725, 5.526], [1.369, 8.42, 9.514], [8.506, 3.457, 10.212], [6.509, 2.169, 9.298], [9.003, 0.622, 8.183], [7.481, 0.161, 7.754], [0.709, 8.738, 12.01], [3.936, 4.954, 23.311], [5.086, 3.203, 23.736], [8.16, 8.376, 19.557], [5.742, 3.178, 18.054], [0.564, 5.877, 14.584], [8.309, 1.509, 19.52], [10.336, 3.213, 23.74], [1.423, 10.226, 20.095], [1.632, 8.591, 18.032], [4.088, 4.403, 18.096], [2.644, 3.211, 23.686], [9.516, 8.578, 17.97], [5.406, 4.955, 21.922], [9.277, 6.501, 19.398], [6.784, 6.734, 20.098], [5.405, 8.456, 21.919], [10.332, 10.212, 23.735], [2.643, 1.387, 19.542], [7.89, 10.21, 23.685], [7.932, 8.46, 21.728], [5.407, 1.458, 21.917], [7.017, 8.055, 17.868], [2.641, 10.208, 23.682], [9.432, 1.083, 17.67], [4.409, 8.536, 18.167], [2.685, 1.463, 21.727], [6.623, 0.171, 13.637], [2.683, 8.462, 21.723], [1.909, 3.231, 20.03], [5.083, 10.207, 23.732], [5.08, 6.705, 23.734], [1.785, 5.509, 17.877], [5.527, 6.704, 18.271], [1.271, 10.213, 22.209], [0.204, 10.16, 18.429], [7.934, 4.959, 21.73], [10.332, 6.709, 23.736], [1.179, 4.18, 15.683], [7.889, 6.713, 23.685], [6.897, 1.4, 18.069], [6.524, 3.207, 22.21], [5.368, 10.373, 18.495], [1.274, 3.213, 22.211], [4.376, 1.747, 18.559], [9.289, 10.233, 19.9], [7.936, 1.462, 21.729], [3.881, 10.221, 19.897], [7.893, 3.21, 23.687], [2.7, 5.084, 19.588], [3.934, 8.456, 23.308], [9.184, 8.46, 23.313], [8.091, 4.91, 19.656], [6.52, 6.706, 22.211], [9.187, 4.959, 23.314], [2.64, 6.712, 23.678], [3.939, 1.456, 23.311], [1.577, 1.136, 17.841], [3.004, 5.177, 16.258], [6.522, 10.208, 22.21], [0.155, 8.462, 21.923], [4.063, 6.614, 19.709], [6.642, 3.185, 19.999], [10.08, 6.565, 16.252], [1.511, 6.757, 20.087], [9.188, 1.462, 23.314], [2.919, 8.423, 19.607], [0.157, 1.465, 21.923], [2.685, 4.957, 21.725], [1.269, 6.711, 22.207], [6.796, 4.982, 18.056], [6.753, 10.033, 19.965], [0.155, 4.961, 21.921], [5.439, 10.182, 16.495], [5.766, 2.635, 13.314], [3.529, 1.956, 14.77], [5.796, 6.031, 14.008], [4.397, 4.381, 14.863], [8.376, 7.695, 16.165], [2.216, 6.764, 15.292], [5.135, 9.064, 12.411], [9.068, 1.677, 14.881], [1.145, 0.729, 14.568], [5.867, 2.614, 16.009], [0.295, 2.152, 16.094], [5.06, 7.954, 14.198], [8.681, 9.452, 15.28], [7.412, 0.678, 15.911], [9.208, 3.288, 19.424], [9.541, 10.411, 13.576], [3.917, 8.683, 15.778], [1.766, 4.876, 13.292], [0.342, 6.938, 18.112]]}, "structure_after_r2SCAN": {"cell_angstrom": [10.5, 10.5, 29.0], "elements": "O O O O O Si Si Si Si O Si Si O O O O O O O O Si Si O O Si Si O O O O Si O O Si Si O O Si O O Si Si Si Si O Si O O O O O O Si Si O O O Si O O O O O Si O O O O O Si O O Hf O Hf Hf Hf Hf O O O O O O O O O O O Hf O O O O O O O O O O O O O O Hf Hf Hf O O O O O Hf Hf Hf O O O O O Hf Hf Hf Hf Hf Hf O Hf O Hf Hf O O O O O Hf Hf O O Hf O O O O O O Dy O Sc O Dy O O O Dy O O Dy O Dy Dy O Sc", "tags": "01101001111001001110010101100011110000111111101110000111000000000011100122111121112121122122212112121221121221212121121212212222112211112122211211111111111111111111", "positions_angstrom": [[1.5, 6.109, 8.595], [0.035, 2.124, 11.421], [1.938, 6.522, 11.312], [9.453, 1.032, 5.268], [8.57, 8.703, 12.038], [4.208, 8.184, 6.273], [9.647, 2.476, 6.063], [4.786, 2.599, 14.565], [9.706, 7.622, 11.756], [3.272, 8.872, 11.254], [7.1, 3.671, 9.364], [3.072, 6.487, 8.462], [7.533, 4.379, 7.965], [9.852, 6.455, 12.878], [8.498, 3.562, 5.65], [2.8, 2.696, 7.587], [2.062, 1.425, 9.782], [2.406, 1.487, 12.328], [5.845, 6.805, 11.716], [9.347, 2.106, 7.626], [7.524, 4.675, 6.378], [2.402, 5.039, 11.785], [7.769, 8.031, 7.707], [4.394, 6.236, 16.204], [6.704, 9.218, 7.737], [0.336, 7.213, 8.951], [4.057, 5.007, 11.857], [3.265, 4.152, 5.503], [8.193, 6.123, 5.994], [9.105, 8.671, 5.467], [1.653, 2.237, 11.116], [3.32, 9.81, 13.793], [9.08, 0.761, 9.781], [6.516, 1.236, 12.514], [9.963, 10.041, 5.78], [0.976, 9.902, 5.26], [5.645, 8.907, 6.552], [2.952, 1.328, 8.452], [5.674, 0.656, 11.205], [2.026, 3.783, 10.8], [5.051, 5.779, 10.778], [1.888, 8.165, 11.063], [9.046, 2.035, 10.81], [2.524, 0.695, 13.763], [9.787, 6.994, 10.192], [2.338, 2.895, 6.031], [8.045, 1.567, 12.016], [4.045, 6.549, 9.774], [6.033, 4.643, 10.101], [3.351, 7.867, 7.626], [0.69, 3.065, 5.899], [9.98, 10.101, 7.402], [4.397, 5.188, 6.141], [5.799, 0.671, 9.562], [6.111, 9.548, 9.261], [7.315, 6.067, 14.923], [5.934, 4.643, 5.938], [2.359, 10.478, 5.875], [3.961, 5.355, 7.71], [3.424, 9.337, 5.453], [2.252, 0.192, 7.508], [2.692, 1.472, 5.281], [4.458, 0.77, 8.716], [8.807, 7.499, 6.6], [10.143, 7.243, 7.463], [4.354, 6.725, 5.526], [1.297, 8.406, 9.525], [8.482, 3.433, 10.22], [6.527, 2.129, 9.266], [9.003, 0.622, 8.183], [7.481, 0.161, 7.754], [0.596, 8.601, 12.007], [3.737, 4.588, 23.018], [4.887, 2.837, 23.443], [7.969, 8.02, 19.285], [5.557, 2.845, 17.817], [0.374, 5.602, 14.388], [8.138, 1.158, 19.264], [10.137, 2.846, 23.447], [1.22, 9.867, 19.804], [1.465, 8.244, 17.741], [3.91, 4.081, 17.81], [2.445, 2.844, 23.394], [9.34, 8.212, 17.719], [5.208, 4.588, 21.629], [9.088, 6.146, 19.142], [6.587, 6.38, 19.809], [5.206, 8.09, 21.626], [10.134, 9.845, 23.442], [2.445, 1.031, 19.261], [7.692, 9.844, 23.392], [7.734, 8.094, 21.435], [5.208, 1.091, 21.624], [6.844, 7.713, 17.588], [2.442, 9.841, 23.389], [9.228, 0.737, 17.42], [4.244, 8.196, 17.912], [2.486, 1.096, 21.434], [6.57, 0.011, 13.523], [2.484, 8.095, 21.43], [1.712, 2.872, 19.734], [4.884, 9.84, 23.439], [4.882, 6.338, 23.441], [1.598, 5.151, 17.613], [5.353, 6.365, 17.989], [1.072, 9.846, 21.916], [0.012, 9.802, 18.147], [7.735, 4.592, 21.437], [10.133, 6.342, 23.443], [1.002, 3.885, 15.44], [7.69, 6.347, 23.392], [6.705, 1.057, 17.859], [6.326, 2.84, 21.917], [5.178, 10.056, 18.247], [1.076, 2.847, 21.918], [4.175, 1.431, 18.312], [9.103, 9.87, 19.628], [7.737, 1.096, 21.436], [3.675, 9.873, 19.619], [7.694, 2.844, 23.394], [2.52, 4.724, 19.303], [3.735, 8.089, 23.015], [8.985, 8.093, 23.02], [7.902, 4.561, 19.373], [6.322, 6.34, 21.918], [8.988, 4.592, 23.021], [2.441, 6.345, 23.385], [3.74, 1.09, 23.018], [1.387, 0.773, 17.558], [2.824, 4.879, 15.994], [6.323, 9.841, 21.917], [-0.043, 8.095, 21.63], [3.873, 6.26, 19.414], [6.46, 2.852, 19.736], [9.883, 6.215, 16.039], [1.323, 6.401, 19.798], [8.989, 1.095, 23.021], [2.737, 8.067, 19.323], [-0.042, 1.099, 21.63], [2.486, 4.59, 21.432], [1.071, 6.344, 21.914], [6.611, 4.64, 17.781], [6.561, 9.662, 19.699], [-0.044, 4.594, 21.628], [5.269, 9.889, 16.27], [5.684, 2.474, 13.175], [3.441, 1.715, 14.676], [5.595, 5.83, 13.885], [4.269, 4.119, 14.673], [8.222, 7.401, 15.923], [2.003, 6.511, 15.119], [5.106, 8.933, 12.334], [8.924, 1.434, 14.708], [1.016, 0.547, 14.375], [5.791, 2.334, 15.814], [0.13, 1.896, 15.92], [4.96, 7.791, 14.076], [8.609, 9.183, 15.092], [7.301, 0.378, 15.744], [9.022, 2.943, 19.14], [9.476, 10.205, 13.43], [3.697, 8.418, 15.597], [1.724, 4.689, 13.16], [0.167, 6.582, 17.871]]}, "notes_on_the_results": {"known_limit": "Where our DFT code holds a lanthanide's 4f shell in the core, it uses pslibrary's PAW files with an added f projector. That projector was set by agreement with VASP, so a repeat in VASP isn't wholly independent. "}, "run_times": ["melt and quench of 2 cells with the learned potential PET-MAD, 64 runs (164 atoms): 2,870 to 5,125 s each on 4 vCPUs (AMD EPYC).", "r²SCAN relaxation in our DFT code, 128 runs (164 atoms): 122 to 1,159 s each on 16 vCPUs (AMD EPYC, Intel Xeon).", "HSE06 single point in our DFT code, 4 runs (164 atoms): 461 to 818 s each on 16 vCPUs (AMD EPYC, Intel Xeon)."]}